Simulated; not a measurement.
{"formula": "AsSe2", "space_group": "C2", "property": "Pockels effect", "method": {"name": "r²SCAN perturbation theory for χ⁽²⁾, the Raman tensors and the Born charges, and r²SCAN+rVV10 finite displacements for the vibrations at Γ, in a clamped cell at 0 K and at low optical frequency", "program": "The DFT code, with our own scripts for combining those by Veithen, Gonze and Ghosez's formula", "known_error": "In our tests on three crystals whose gaps in r²SCAN are under 1.5 eV, CdSe's r was 0.9 times the measured one, GaAs's 1.4 times, and CuCl's had the wrong sign."}, "notes": ["r is in Voigt's notation, with x along a, y along b and z normal to both. Symmetry gives the entries that aren't listed, and all change sign in the inverted crystal.", "Each largest value is over all polarisations of the light and directions of the field. The field's sense, which isn't given, is the one that makes r positive, and its parts' signs follow that.", "A field E changes the refractive index n by −n³rE/2.", "The electrons' and the ions' parts are given for the six largest entries only.", "The remaining notes are on the crystal's structure and ground state.", "The gap in r²SCAN+rVV10 is typically 20 to 30% too narrow, by our tests."], "structure": {"cell": {"a": 15.449, "b": 4.167, "c": 11.925, "beta": 124.1}, "sites": [["As", "4c", 0.1322, 0, 0.4403], ["As", "4c", 0.1841, 0.9133, 0.059], ["Se", "4c", 0.0333, 0.2789, 0.932], ["Se", "4c", 0.0916, 0.3678, 0.5662], ["Se", "4c", 0.168, 0.7924, 0.8515], ["Se", "4c", 0.2039, 0.3793, 0.3512]], "relaxed_in": "r²SCAN+rVV10", "starting_structure": "a calculated one from the Alexandria database"}, "values": {"largest_r_pm_per_V": 20.4, "largest_n3r_pm_per_V": 715, "largest_n3r_over_the_permittivity_along_the_field_pm_per_V": 39.8, "of_the_largest_r": {"light_polarised": "along b", "field": "along b", "electrons_part_pm_per_V": 7.91, "ions_part_pm_per_V": 12.5, "clamped_permittivity_along_the_field": 18.3, "vibrations_that_give_most": [{"frequency_cm-1": 108, "part_pm_per_V": 8.32, "kinetic_energy": "63% on Se and 37% on As"}, {"frequency_cm-1": 193, "part_pm_per_V": 3.03, "kinetic_energy": "59% on Se and 41% on As"}]}, "of_the_largest_n3r_over_the_permittivity": {"light_polarised": "along b", "field": "at θ = 55° from z and φ = 90° from x", "refractive_index": 3.274, "r_pm_per_V": 16.7, "electrons_part_pm_per_V": 6.5, "ions_part_pm_per_V": 10.2, "clamped_permittivity_along_the_field": 14.7, "vibrations_that_give_most": [{"frequency_cm-1": 108, "part_pm_per_V": 6.84, "kinetic_energy": "63% on Se and 37% on As"}, {"frequency_cm-1": 193, "part_pm_per_V": 2.49, "kinetic_energy": "59% on Se and 41% on As"}]}, "r_pm_per_V": {"r22": 20.4, "r12": 1.59, "r32": 1.29, "r43": 0.87, "r52": 0.65, "r41": 0.44, "r63": 0.33, "r61": -0.21}, "electrons_parts_pm_per_V": {"r22": 7.91, "r12": -1.09, "r32": 0.44, "r43": 0.28, "r52": 0.42, "r41": 0.48}, "ions_parts_pm_per_V": {"r22": 12.5, "r12": 2.68, "r32": 0.85, "r43": 0.59, "r52": 0.23, "r41": -0.05}, "refractive_indices_for_light_polarised": {"at θ = 1° from z and φ = 0° from x": 2.629, "along b": 3.274, "along a": 3.539}}, "ground_state": {"method": "r²SCAN+rVV10", "program": "dft", "energy_above_hull_meV_per_atom": 15, "magnetic_order": "none"}, "notes_on_the_results": {"notes": ["The electrons' response keeps r²SCAN's own gap, which is about 1.5 eV on its k-mesh, though a mesh can miss the band edges. The cell is clamped, as above its acoustic resonances, so the part that a piezoelectric strain adds is left out.", "The product n³r is largest for about the same light and field as r."]}, "run_times": {"this_property": ["r²SCAN DFPT Raman tensors and χ⁽²⁾ with their ground state (12 atoms, 72 k-points, 484-point k-mesh for the density and further k-points of its own for the field's response): 7.6 min on 16 vCPUs (AMD EPYC).", "r²SCAN+rVV10 finite-difference Γ-point phonons with their ground state (12 atoms, 80 k-points): 14 s on one H100 GPU.", "r²SCAN DFPT permittivity and Born charges with their ground state (12 atoms, 80 k-points, further k-points of its own for the field's response): 67 s on 16 vCPUs (AMD EPYC).", "Together these used 2.3 vCPU-hours and 14 s of an H100."]}}